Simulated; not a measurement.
{"material": "amorphous SiO₂/largely crystalline HfO₂ with an oxide layer of Dy, at 3.6×10¹⁴ cations/cm²", "family": "thinner and thicker dipole layers between amorphous silica and largely crystalline hafnia", "design": {"dopant": "Dy", "codopant": null, "share": 50, "cations": 4}, "added_cations_1e14_per_cm2": {"Dy": 3.63}, "method": "Learned potentials made this structure. NEP89 quenched the two films, and PET-MAD relaxed them, and then, with every mass set to 25 u, melted the middle of the stack at 5000 K, held it at 3200 K for 4.5 ps, cooled it to 1400 K in 9 ps and then to 100 K, and relaxed it. r²SCAN in our DFT code at 500 eV (PAW, Γ point, dipole correction) then relaxed it for up to 12 steps, towards 0.12 eV/Å. Atoms tagged 0 stayed where the potentials put them, and those tagged 2 moved as one body. The undoped stacks' and crystalline oxides' values were calculated beforehand in our DFT code, with the same PAW files. A threshold shift is the vacuum step of a blank, which is the same stack with a layer of HfO₂, less this stack's. The learned potential is poor for open 4f shells, so it melted Y in place of Dy, and only the DFT relaxation tells the two apart. There Dy is trivalent, with its 4f electrons held in the core, so their levels are left out of the gap. The blank's layer has as many cations as this one. What HSE06 adds to the blank is taken from a blank with eight. No cell was tested for whether bonds still join the silica to the hafnia.", "check_against_measurements": "At this dose the method failed its check. With La, Al and Y, mean shifts from the blank were 0.165 V off, where predicting no shift gives 0.166, though the three came out in the measured order. From the stack with no layer, which wasn't the check's zero, they were 0.05 V off. The measured values were interpolated or scaled from other doses, and the other elements and quantities are unchecked at this one. Measured with Dy alone, in other stacks: about −0.25 V from a 1 nm cap, of which an unknown share reached the interface (Van Elshocht et al., Journal of Vacuum Science and Technology B 27, 209, 2009).", "limits": "There is no silicon channel, gate metal or fixed charge, and the layer was put at the interface by hand. The potentials have no explicit long-range electrostatics. PET-MAD's energies favour large dipoles more than r²SCAN's do, so it probably exaggerates differences between layers. The slab's free faces can set its gap. The melt's height is fixed by an assumed volume for each oxide, which the added thickness mostly repeats.", "note": "This is one small glass. Its step scatters from glass to glass by 0.6 to 1.2 V, depending on the layer, so only the mean of many is a prediction. A state's shares are as our DFT code divides it among the atoms, and another division would give other shares.", "caution": "Some of these results are doubtful; see the notes after them.", "zero_of_the_shifts": "The blank only adds HfO₂ to HfO₂, which should shift nothing, yet its vacuum step lies 0.21 ± 0.05 V from that of the stack with no layer, for an unknown cause. So the zero of these shifts is unsure by about that much, and those from the blank were mostly more negative than the measured ones. This layer's mean shift is negative from the blank and positive from the stack with no layer, so the calculation doesn't show which way it moves a threshold.", "threshold_shift_of_all_cells_V": {"mean": -0.096, "standard_error": 0.072, "cells": 127, "mean_from_the_stack_with_no_layer": 0.116}, "r2SCAN": {"vacuum_step_hafnia_less_silica_eV": -1.783, "slab_gap_eV": 3.719, "highest_filled_state_shares": {"Si": 0.03, "O": 0.95, "Hf": 0.0, "Dy": 0.03}, "lowest_empty_state_shares": {"Si": 0.0, "O": 0.39, "Hf": 0.61, "Dy": 0.0}, "threshold_shift_V": -0.19, "largest_force_left_eV_per_angstrom": 0.099, "dopants": {"Dy": {"effective_coordination_number": 4.59, "oxygen_bond_angstrom": 2.214, "share_of_its_oxygens_on_Si": 0.88, "share_of_its_oxygens_on_Hf": 0.38}}, "Si_O_Si_bridges": 40, "oxygens_on_one_Si": 16, "O_O_bonds": 0}, "structure_from_the_learned_potentials": {"cell_angstrom": [10.5, 10.5, 28.0], "elements": "Si O O O O O Si Si Si O O Si O O O O Si O Si O O Si Si O O O Si O O Si O O Si Si O Si O Si O O Si Si Si O O O O O Si O O O O O O O O O Si O O O Si O Si O Si O O O Si O Hf Hf Hf O O O O O O O O O O O O Hf Hf Hf O O Hf Hf Hf O Hf Hf O Hf Hf O O O O O Hf O O O Hf Hf O Hf O O O Hf O Hf O O O O O O O O Hf O O O O O O Hf Hf Hf O Hf O O O O O Dy Dy Dy O O O O Dy O", "tags": "1110001011101001010110000001010001111000110010010101001010110110100101012222112221122111111211222121212111221111211122122111122222122121222111221111111111", "positions_angstrom": [[8.319, 4.113, 11.224], [8.97, 5.007, 10.031], [6.376, 1.163, 10.474], [1.648, 9.165, 5.796], [3.771, 7.743, 5.418], [7.476, 1.032, 6.059], [1.853, 1.491, 13.98], [8.667, 5.42, 8.472], [7.548, 6.179, 13.513], [4.377, 10.082, 10.198], [4.024, 4.048, 13.83], [5.131, 8.196, 6.205], [1.974, 9.276, 11.124], [7.151, 5.95, 8.353], [3.136, 3.356, 7.362], [6.943, 7.292, 12.426], [9.757, 3.975, 6.45], [8.021, 4.918, 12.589], [4.71, 3.02, 7.334], [5.709, 1.929, 13.52], [1.963, 4.47, 9.4], [0.182, 9.459, 6.412], [2.316, 7.725, 6.115], [6.136, 0.165, 8.082], [9.752, 8.157, 6.075], [8.655, 4.036, 7.639], [6.038, 0.501, 6.522], [1.128, 3.288, 11.431], [9.465, 2.635, 5.645], [1.655, 4.818, 10.975], [4.958, 1.707, 6.396], [1.26, 6.576, 5.696], [10.224, 6.617, 6.26], [3.509, 8.936, 10.996], [3.276, 1.504, 13.094], [5.73, 2.641, 10.334], [0.748, 7.533, 16.521], [5.891, 5.716, 7.364], [1.317, 1.88, 8.663], [0.708, 3.971, 7.167], [5.918, 10.312, 9.675], [4.417, 2.739, 12.984], [0.189, 0.71, 8.822], [9.818, 6.382, 7.832], [6.092, 4.551, 18.342], [0.458, 9.828, 7.988], [9.933, 0.17, 5.696], [6.9, 3.692, 10.608], [9.016, 1.282, 6.413], [9.114, 2.727, 11.739], [6.062, 6.858, 6.19], [10.449, 0.85, 10.436], [9.345, 1.273, 8.033], [4.539, 5.926, 8.255], [3.714, 7.564, 10.11], [2.402, 7.455, 7.725], [8.777, 6.514, 14.488], [9.585, 5.311, 5.522], [0.129, 2.037, 11.577], [2.983, 5.31, 11.741], [4.741, 8.423, 7.776], [4.142, 8.572, 12.495], [1.329, 6.879, 15.106], [5.104, 2.772, 8.878], [7.394, 8.79, 11.818], [5.697, 9.625, 5.699], [1.774, 3.389, 8.232], [0.583, 5.98, 11.191], [5.662, 4.224, 6.764], [6.184, 5.875, 14.395], [3.788, 7.325, 8.532], [6.783, 9.073, 10.302], [4.341, 4.51, 22.142], [7.841, 9.763, 22.16], [6.09, 1.846, 21.045], [7.841, 0.731, 20.768], [2.56, 7.2, 18.954], [7.732, 7.131, 16.902], [6.092, 8.469, 22.529], [4.342, 3.258, 20.557], [7.844, 8.512, 20.574], [0.776, 2.126, 16.959], [6.742, 9.9, 12.835], [6.088, 5.658, 22.574], [6.087, 0.412, 22.581], [4.299, 1.568, 17.051], [6.097, 2.08, 18.883], [2.724, 4.391, 15.531], [4.35, 8.114, 18.382], [6.045, 5.699, 16.54], [2.455, 4.243, 17.608], [4.341, 0.73, 20.76], [9.556, 0.936, 17.03], [0.802, 3.418, 18.475], [4.34, 9.765, 22.157], [0.84, 0.732, 20.76], [0.84, 4.512, 22.147], [7.878, 3.526, 18.304], [4.343, 8.51, 20.573], [6.256, 0.686, 17.28], [7.839, 4.51, 22.145], [2.92, 9.461, 17.795], [2.59, 0.415, 22.578], [0.993, 7.775, 13.867], [6.108, 7.175, 19.021], [2.562, 2.031, 18.914], [2.592, 7.1, 21.054], [9.587, 3.218, 22.52], [8.972, 8.88, 11.814], [6.22, 0.108, 15.38], [4.387, 3.267, 18.265], [0.986, 8.362, 18.364], [9.594, 8.471, 22.53], [7.681, 8.369, 18.47], [9.62, 7.604, 18.839], [4.603, 4.231, 16.393], [7.841, 5.986, 20.762], [9.59, 1.849, 21.049], [9.534, 2.18, 18.895], [9.592, 7.102, 21.055], [2.592, 5.659, 22.575], [9.38, 0.678, 15.139], [0.698, 5.368, 15.427], [0.539, 10.222, 17.79], [9.768, 4.689, 18.078], [2.592, 3.219, 22.512], [0.836, 3.258, 20.563], [9.592, 0.414, 22.582], [2.591, 1.848, 21.043], [7.84, 3.259, 20.56], [4.761, 7.18, 16.718], [9.59, 5.659, 22.575], [0.842, 5.983, 20.761], [2.901, 6.351, 14.89], [0.841, 8.509, 20.573], [9.321, 5.959, 16.377], [0.84, 9.765, 22.156], [6.091, 7.101, 21.053], [6.089, 3.217, 22.514], [2.359, 0.753, 17.184], [5.794, 9.563, 18.291], [7.77, 2.084, 16.899], [4.342, 5.984, 20.756], [2.591, 8.471, 22.527], [4.566, 2.987, 11.398], [4.751, 10.324, 13.821], [0.408, 7.985, 11.847], [7.737, 1.026, 13.928], [7.875, 4.608, 16.425], [8.151, 10.138, 17.7], [2.291, 0.386, 15.116], [0.613, 1.24, 12.933], [4.251, 6.273, 13.045], [1.754, 2.922, 14.674]]}, "structure_after_r2SCAN": {"cell_angstrom": [10.5, 10.5, 28.0], "elements": "Si O O O O O Si Si Si O O Si O O O O Si O Si O O Si Si O O O Si O O Si O O Si Si O Si O Si O O Si Si Si O O O O O Si O O O O O O O O O Si O O O Si O Si O Si O O O Si O Hf Hf Hf O O O O O O O O O O O O Hf Hf Hf O O Hf Hf Hf O Hf Hf O Hf Hf O O O O O Hf O O O Hf Hf O Hf O O O Hf O Hf O O O O O O O O Hf O O O O O O Hf Hf Hf O Hf O O O O O Dy Dy Dy O O O O Dy O", "tags": "1110001011101001010110000001010001111000110010010101001010110110100101012222112221122111111211222121212111221111211122122111122222122121222111221111111111", "positions_angstrom": [[8.382, 4.07, 11.11], [9.019, 5.116, 10.037], [6.302, 1.051, 10.496], [1.648, 9.165, 5.796], [3.771, 7.743, 5.418], [7.476, 1.032, 6.059], [1.992, 1.512, 13.765], [8.667, 5.42, 8.472], [7.451, 6.073, 13.342], [4.248, 10.088, 10.093], [4.118, 4.089, 13.729], [5.131, 8.196, 6.205], [1.836, 9.245, 10.94], [7.151, 5.95, 8.353], [3.136, 3.356, 7.362], [6.784, 7.154, 12.234], [9.757, 3.975, 6.45], [7.747, 4.763, 12.416], [4.71, 3.02, 7.334], [5.747, 1.881, 13.522], [1.924, 4.504, 9.365], [0.182, 9.459, 6.412], [2.316, 7.725, 6.115], [6.136, 0.165, 8.082], [9.752, 8.157, 6.075], [8.655, 4.036, 7.639], [6.038, 0.501, 6.522], [1.276, 3.22, 11.386], [9.465, 2.635, 5.645], [1.717, 4.78, 10.964], [4.958, 1.707, 6.396], [1.26, 6.576, 5.696], [10.224, 6.617, 6.26], [3.383, 8.952, 10.908], [3.37, 1.601, 12.829], [5.881, 2.595, 10.243], [0.679, 7.452, 16.253], [5.891, 5.716, 7.364], [1.317, 1.88, 8.663], [0.708, 3.971, 7.167], [5.81, 10.254, 9.625], [4.568, 2.792, 12.907], [0.189, 0.71, 8.822], [9.818, 6.382, 7.832], [6.119, 4.452, 18.158], [0.458, 9.828, 7.988], [9.933, 0.17, 5.696], [7.225, 3.436, 10.213], [9.016, 1.282, 6.413], [9.25, 2.793, 11.718], [6.062, 6.858, 6.19], [10.428, 0.843, 10.422], [9.345, 1.273, 8.033], [4.539, 5.926, 8.255], [3.691, 7.551, 10.106], [2.402, 7.455, 7.725], [8.781, 6.399, 14.167], [9.585, 5.311, 5.522], [0.206, 2.034, 11.526], [3.089, 5.254, 11.627], [4.741, 8.423, 7.776], [3.988, 8.626, 12.412], [1.3, 6.885, 14.808], [5.104, 2.772, 8.878], [7.234, 8.663, 11.666], [5.697, 9.625, 5.699], [1.774, 3.389, 8.232], [0.618, 5.881, 11.312], [5.662, 4.224, 6.764], [6.155, 5.883, 14.309], [3.788, 7.325, 8.532], [6.612, 8.946, 10.169], [4.335, 4.42, 21.809], [7.835, 9.673, 21.827], [6.085, 1.756, 20.712], [7.835, 0.641, 20.434], [2.564, 7.143, 18.631], [7.792, 7.159, 16.547], [6.087, 8.378, 22.196], [4.336, 3.167, 20.224], [7.839, 8.422, 20.241], [0.757, 2.031, 16.633], [6.562, 9.745, 12.678], [6.083, 5.567, 22.241], [6.082, 0.322, 22.248], [4.328, 1.531, 16.751], [6.118, 2.002, 18.582], [2.773, 4.458, 15.301], [4.33, 8.104, 18.055], [6.072, 5.77, 16.485], [2.424, 4.185, 17.344], [4.335, 0.64, 20.427], [9.561, 0.834, 16.704], [0.788, 3.325, 18.15], [4.334, 9.674, 21.824], [0.835, 0.641, 20.427], [0.835, 4.422, 21.814], [7.889, 3.435, 17.98], [4.337, 8.42, 20.24], [6.28, 0.616, 17.02], [7.834, 4.42, 21.812], [2.909, 9.416, 17.475], [2.585, 0.324, 22.245], [0.917, 7.882, 13.67], [6.108, 7.036, 18.608], [2.556, 1.946, 18.595], [2.587, 7.01, 20.721], [9.582, 3.128, 22.187], [8.808, 8.795, 11.683], [6.229, -0.083, 15.182], [4.405, 3.214, 17.976], [0.977, 8.298, 18.061], [9.588, 8.38, 22.197], [7.689, 8.321, 18.151], [9.613, 7.512, 18.532], [4.6, 4.333, 16.252], [7.836, 5.896, 20.429], [9.584, 1.759, 20.716], [9.526, 2.098, 18.582], [9.586, 7.011, 20.722], [2.587, 5.569, 22.242], [9.372, 0.423, 14.86], [0.696, 5.352, 15.074], [0.553, 10.151, 17.483], [9.792, 4.604, 17.737], [2.586, 3.128, 22.179], [0.83, 3.168, 20.23], [9.586, 0.323, 22.248], [2.585, 1.757, 20.71], [7.834, 3.168, 20.227], [4.748, 7.254, 16.372], [9.585, 5.568, 22.242], [0.837, 5.893, 20.428], [2.879, 6.421, 14.618], [0.835, 8.419, 20.24], [9.342, 5.911, 16.071], [0.835, 9.675, 21.823], [6.086, 7.011, 20.72], [6.084, 3.126, 22.181], [2.371, 0.718, 16.892], [5.816, 9.507, 18.067], [7.782, 2.012, 16.545], [4.336, 5.893, 20.423], [2.585, 8.381, 22.194], [4.935, 3.193, 11.4], [4.636, 10.316, 13.736], [0.283, 7.946, 11.678], [7.688, 0.793, 13.698], [7.831, 4.611, 16.217], [8.155, 10.105, 17.472], [2.47, 0.345, 14.822], [0.695, 1.205, 12.845], [4.33, 6.347, 12.855], [1.893, 2.888, 14.55]]}, "notes_on_the_results": {"known_limit": "Where our DFT code holds a lanthanide's 4f shell in the core, it uses pslibrary's PAW files with an added f projector. That projector was set by agreement with VASP, so a repeat in VASP isn't wholly independent. "}, "run_times": ["melt and quench of 2 cells with the learned potential PET-MAD, 64 runs (154 atoms): 2,453 to 8,651 s each on 4 vCPUs (AMD EPYC, Intel Xeon).", "r²SCAN relaxation in our DFT code, 128 runs (154 atoms): 119 to 1,497 s each on 16 vCPUs (AMD EPYC, Intel Xeon).", "HSE06 single point in our DFT code, 4 runs (154 atoms): 420 to 805 s each on 16 vCPUs (AMD EPYC, Intel Xeon)."]}